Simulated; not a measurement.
{"formula": "La2ZnP", "space_group": "Cmcm", "property": "a calculation that gave no result", "of": {"calculation": "magnetocrystalline anisotropy", "settings": {"functional": "r2SCAN", "self-consistent": false}}, "method": {"name": "magnetocrystalline anisotropy, for the crystal as relaxed in r²SCAN+rVV10", "program": "dft"}, "caution": "The crystal's structure or ground state is in some doubt; see the notes after the results.", "structure": {"cell": {"a": 4.177, "b": 24.83, "c": 4.322}, "sites": [["La", "4c", 0, 0.0718, 0.25], ["La", "4c", 0, 0.309, 0.25], ["Zn", "4c", 0, 0.4683, 0.25], ["P", "4c", 0, 0.1894, 0.25]], "relaxed_in": "r²SCAN+rVV10", "starting_structure": "a calculated one from the Alexandria database"}, "ground_state": {"method": "r²SCAN+rVV10", "program": "dft", "energy_above_hull_meV_per_atom": 47, "magnetic_order": "ferromagnetic"}, "notes_on_the_results": {"notes": ["The anisotropy is not settled, since the spins' response to spin–orbit coupling could not be solved.", "The remaining notes are on the crystal's structure and ground state.", "DFT often gives a metal weak moments that the real one lacks, so this one's may not be real."]}, "run_times": {"this_calculation": ["r²SCAN single point with force-theorem magnetic anisotropy, stopped by an error (8 atoms, 243 k-points, spin-polarised): 42 s on 16 vCPUs (AMD EPYC)."]}}